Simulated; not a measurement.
{"formula": "C12H9Br2O4P", "space_group": "Pc", "property": "electric field gradients and quadrupole couplings", "method": {"name": "r²SCAN+rVV10", "program": "dft", "known_error": "In our tests on 74 crystals, 83 quadrupole couplings of various elements lay typically 10% from the measured ones, and within 25% four times in five, though small ones can be far off."}, "notes": ["The gradients are for atoms at rest. Vzz is the tensor's principal value of largest size. A coupling is the size of eQVzz/h, for the isotope's tabulated quadrupole moment Q (Stone, IAEA, INDC(NDS)-0833, 2021). A site's number counts its element's sites in the structure's order.", "Our tests had no ²H. Where water or a CH₃, NH₃ or NH₄ group turns, a measured coupling is an average, and can be far smaller.", "The remaining notes are on the crystal's structure and ground state.", "The gap in r²SCAN+rVV10 is typically 20 to 30% too narrow, by our tests."], "caution": "Some of these results are doubtful; see the notes after them.", "values": {"sites": {"C1": {"Vzz_1e21_V_per_m2": 2.8, "asymmetry": 0.14}, "C2": {"Vzz_1e21_V_per_m2": 2.66, "asymmetry": 0.3}, "C3": {"Vzz_1e21_V_per_m2": 2.67, "asymmetry": 0.32}, "C4": {"Vzz_1e21_V_per_m2": 2.77, "asymmetry": 0.13}, "C5": {"Vzz_1e21_V_per_m2": -3.02, "asymmetry": 0.95}, "C6": {"Vzz_1e21_V_per_m2": 3.16, "asymmetry": 0.12}, "C7": {"Vzz_1e21_V_per_m2": -3.32, "asymmetry": 0.99}, "C8": {"Vzz_1e21_V_per_m2": 2.45, "asymmetry": 0.35}, "C9": {"Vzz_1e21_V_per_m2": 2.42, "asymmetry": 0.35}, "C10": {"Vzz_1e21_V_per_m2": 3.4, "asymmetry": 0.99}, "C11": {"Vzz_1e21_V_per_m2": 3.21, "asymmetry": 0.14}, "C12": {"Vzz_1e21_V_per_m2": -3.02, "asymmetry": 0.93}, "H1": {"Vzz_1e21_V_per_m2": 2.87, "asymmetry": 0.06, "isotope": "2H", "quadrupole_coupling_size_MHz": 0.198, "highest_NQR_line_MHz": 0.151}, "H2": {"Vzz_1e21_V_per_m2": 2.88, "asymmetry": 0.06, "isotope": "2H", "quadrupole_coupling_size_MHz": 0.199, "highest_NQR_line_MHz": 0.152}, "H3": {"Vzz_1e21_V_per_m2": 2.9, "asymmetry": 0.07, "isotope": "2H", "quadrupole_coupling_size_MHz": 0.2, "highest_NQR_line_MHz": 0.154}, "H4": {"Vzz_1e21_V_per_m2": 2.87, "asymmetry": 0.05, "isotope": "2H", "quadrupole_coupling_size_MHz": 0.199, "highest_NQR_line_MHz": 0.152}, "H5": {"Vzz_1e21_V_per_m2": 2.84, "asymmetry": 0.06, "isotope": "2H", "quadrupole_coupling_size_MHz": 0.196, "highest_NQR_line_MHz": 0.15}, "H6": {"Vzz_1e21_V_per_m2": 2.87, "asymmetry": 0.07, "isotope": "2H", "quadrupole_coupling_size_MHz": 0.199, "highest_NQR_line_MHz": 0.153}, "H7": {"Vzz_1e21_V_per_m2": 1.37, "asymmetry": 0.11, "isotope": "2H", "quadrupole_coupling_size_MHz": 0.095, "highest_NQR_line_MHz": 0.074}, "H8": {"Vzz_1e21_V_per_m2": 2.87, "asymmetry": 0.08, "isotope": "2H", "quadrupole_coupling_size_MHz": 0.198, "highest_NQR_line_MHz": 0.152}, "H9": {"Vzz_1e21_V_per_m2": 2.8, "asymmetry": 0.06, "isotope": "2H", "quadrupole_coupling_size_MHz": 0.193, "highest_NQR_line_MHz": 0.148}, "P": {"Vzz_1e21_V_per_m2": -5.17, "asymmetry": 0.45}, "O1": {"Vzz_1e21_V_per_m2": 16.0, "asymmetry": 0.75, "isotope": "17O", "quadrupole_coupling_size_MHz": 9.89, "highest_NQR_line_MHz": 2.73}, "O2": {"Vzz_1e21_V_per_m2": 11.0, "asymmetry": 0.53, "isotope": "17O", "quadrupole_coupling_size_MHz": 6.81, "highest_NQR_line_MHz": 1.95}, "O3": {"Vzz_1e21_V_per_m2": 8.97, "asymmetry": 0.2, "isotope": "17O", "quadrupole_coupling_size_MHz": 5.55, "highest_NQR_line_MHz": 1.65}, "O4": {"Vzz_1e21_V_per_m2": 15.9, "asymmetry": 0.75, "isotope": "17O", "quadrupole_coupling_size_MHz": 9.85, "highest_NQR_line_MHz": 2.72}, "Br1": {"Vzz_1e21_V_per_m2": 76.6, "asymmetry": 0.12, "Vzz_axis": "towards a neighbouring C", "isotope": "79Br", "quadrupole_coupling_size_MHz": 572, "highest_NQR_line_MHz": 287}, "Br2": {"Vzz_1e21_V_per_m2": 76.4, "asymmetry": 0.1, "Vzz_axis": "towards a neighbouring C", "isotope": "79Br", "quadrupole_coupling_size_MHz": 570, "highest_NQR_line_MHz": 286}}}, "structure": {"cell": {"a": 11.548, "b": 4.662, "c": 12.778, "beta": 109.63}, "sites": [["C", "2a", 0, 0.0091, 0], ["C", "2a", 0.0387, 0.1637, 0.0988], ["C", "2a", 0.2897, 0.1006, 0.3839], ["C", "2a", 0.3309, 0.0347, 0.8062], ["C", "2a", 0.3611, 0.3131, 0.4512], ["C", "2a", 0.4419, 0.0447, 0.2945], ["C", "2a", 0.473, 0.3905, 0.4407], ["C", "2a", 0.5133, 0.2578, 0.3619], ["C", "2a", 0.8019, 0.2374, 0.9485], ["C", "2a", 0.8403, 0.3899, 0.0474], ["C", "2a", 0.8818, 0.0449, 0.9251], ["C", "2a", 0.9583, 0.3523, 0.1229], ["H", "2a", 0.0621, 0.1438, 0.4829], ["H", "2a", 0.1302, 0.135, 0.1581], ["H", "2a", 0.2029, 0.0408, 0.3926], ["H", "2a", 0.2759, 0.2042, 0.7551], ["H", "2a", 0.4732, 0.0607, 0.7335], ["H", "2a", 0.6001, 0.321, 0.3536], ["H", "2a", 0.6537, 0.0621, 0.6709], ["H", "2a", 0.7095, 0.2677, 0.8908], ["H", "2a", 0.8512, 0.0766, 0.3484], ["P", "2a", 0.6561, 0.4711, 0.1145], ["O", "2a", 0.5425, 0.3919, 0.0072], ["O", "2a", 0.6201, 0.2756, 0.6716], ["O", "2a", 0.6939, 0.2093, 0.1831], ["O", "2a", 0.7617, 0.4144, 0.5715], ["Br", "2a", 0.006, 0.4508, 0.7604], ["Br", "2a", 0.3055, 0.4989, 0.5571]], "relaxed_in": "r²SCAN+rVV10", "starting_structure": "a measured one from the Crystallography Open Database"}, "ground_state": {"method": "r²SCAN+rVV10", "program": "dft", "energy_above_hull_meV_per_atom": 205, "magnetic_order": "none"}, "notes_on_the_results": {"notes": ["By Löwdin's projections, Br1's p orbital along the axis of Vzz holds 1.19 electrons, and the two across it 1.94 each on average; Br2's p orbital along the axis of Vzz holds 1.19 electrons, and the two across it 1.94 each on average. These counts move charge from anions to cations, so they compare only between sites with like neighbours, and to about 0.03 electron. In our tests such counts followed large changes of a gradient, but not always those of about 10%.", "Where the asymmetry is near 1, Vzz's sign and axis say little.", "The remaining notes are on the crystal's structure and ground state.", "Its volume ends 5% smaller than in the measured structure from which it began. The calculation leaves out thermal and zero-point expansion."]}, "run_times": {"this_property": ["r²SCAN+rVV10 single point with electric field gradients (56 atoms, 60 k-points): 43 s on 16 vCPUs (AMD EPYC).", "r²SCAN+rVV10 single point (56 atoms, 60 k-points): 48 s on 16 vCPUs (Intel Xeon).", "Together these used 24 vCPU-minutes."]}}